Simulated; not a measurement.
{"formula": "La4Co3", "space_group": "R-3m", "property": "relaxed structure and formation energy", "method": {"name": "r²SCAN", "program": "dft", "known_error": "On magnetic metals in our tests, it missed measured formation enthalpies by 0.08 eV per atom and volumes by 2% on average. Its competing phases and elements may have used any of our builds. Put on one zero, their energies agreed within 0.13 meV per atom in nine of ten, but about one magnetic run in fifty ended in another state."}, "notes": ["A learned potential took the relaxation's first steps, and DFT finished it. No distortion of lower symmetry was looked for, except any that an order of spins or orbitals brings, so the crystal may be unstable against one.", "The hull is built from a list of measured and predicted phases of these elements, in the same method. Most of those were relaxed by a learned potential and then loosely by DFT, which in a few left the potential's cell as it was.", "In our tests the cohesive energies of 22 transition metals missed by 0.4 eV per atom on average, and a compound carries its elements' errors in proportion.", "The states at the Fermi level are averaged over about 0.1 eV.", "A label such as La1 counts that element's sites, in the structure's order.", "The formation energy is relative to double hcp La and ferromagnetic fcc Co (lower in r²SCAN than its usual form).", "r²SCAN puts the magnetic metals Cr, Fe and Co too low in energy beside many of their compounds, so one that has been made can seem unstable, most of all where that element is among its competing phases. In our tests, the formation energies of CoSb, Co₂P, Zr₂Co, HfCo₂, FeGe, FeSi and Cr₃Si lay about 0.1 to 0.2 eV per atom above measured ones, but those of Pt's alloys with Cr or Fe (CrPt₃, FePt, FePt₃ and Fe₃Pt) lay about as far below.", "r²SCAN can give a metal moments that are too large, or that the real one lacks, and can choose the wrong order."], "caution": "Some of these results are doubtful; see the notes after them.", "structure": {"cell": {"a": 5.005, "c": 24.282}, "sites": [["La", "6c", 0, 0, 0.1254], ["La", "6c", 0, 0, 0.3764], ["Co", "3a", 0, 0, 0], ["Co", "6c", 0, 0, 0.2514]], "relaxed_in": "r²SCAN", "before_relaxation": {"source": "a guess, made by putting other elements into a known structure and scaling its cell", "space_group": "R-3m", "cell": {"a": 4.873, "c": 23.895}, "sites": [["La", "6c", 0, 0, 0.1268], ["La", "6c", 0, 0, 0.378], ["Co", "3a", 0, 0, 0], ["Co", "6c", 0, 0, 0.2509]]}}, "values": {"formation_energy_eV_per_atom": 0.08, "energy_above_hull_meV_per_atom": 145, "cohesive_energy_eV_per_atom": 4.19, "band_gap_eV": 0.0, "states_at_fermi_level_per_eV_per_atom": 0.35, "unenhanced_sommerfeld_coefficient_mJ_per_K2_per_mol_of_atoms": 0.83, "density_g_per_cm3": 6.93, "volume_Å3_per_atom": 25.09, "magnetic_order": "antiferromagnetic", "kind_of_order_is_decided_in_this_method": true, "net_moment_μB_per_formula_unit": 0.0, "dimensions_of_bonding": 3, "is_polar": false, "nearest_neighbours_Å": {"La–Co": 3.04}, "neighbours": {"La1": "5 Co (1 at 3.05, 1 at 3.06 and 3 at 3.08 Å) and 6 La (3 at 3.51 and 3 at 3.52 Å)", "La2": "7 Co (4 at 3.04 and 3 at 3.07 Å) and 6 La (3 at 3.51 and 3 at 3.57 Å)", "Co1": "8 La (2 at 3.05 and 6 at 3.07 Å)", "Co2": "8 La (4 at 3.04, 1 at 3.06 and 3 at 3.08 Å)"}, "shortest_distances_of_other_pairs_Å": {"Co–Co": 3.51}, "lowest_mixture_of_other_formulas": [{"formula": "LaCo", "space_group": "P6_3/mmc", "share_of_atoms": 0.762, "formation_energy_eV_per_atom": -0.07, "structure_is_from": "our own calculations"}, {"formula": "La4Co", "space_group": "I4_1/amd", "share_of_atoms": 0.238, "formation_energy_eV_per_atom": -0.05, "structure_is_from": "Alexandria"}], "energy_above_that_mixture_meV_per_atom": 145}, "notes_on_the_results": {"notes": ["Another structure of this formula, one built by analogy with a form of Gd₄Co₃, in space group P-3, lies 22 meV per atom above the crystal.", "In its magnetic order, a distortion strains the crystal by up to 0.7%, which is averaged out in the structure that is given."]}, "run_times": {"relaxation_and_ground_state": ["The learned potential PET-OMat, first guess at the structure, which DFT may not use (7 atoms): 9 s on 4 vCPUs (AMD EPYC).", "r²SCAN single point, 11 runs: from 6 s (7 atoms, 64 k-points, spin-polarised) to 37 s (14 atoms, 98 k-points, spin-polarised, light settings) on 4 vCPUs (AMD EPYC), summing to 3.8 min.", "r²SCAN single point, 7 runs (14 atoms, spin-polarised): from 12 s to 31 s (both of those: 256 k-points) on 16 vCPUs (AMD EPYC), summing to 2.0 min.", "r²SCAN relaxation, 3 runs (spin-polarised): from 12 s (7 atoms, 256 k-points, 6 steps) to 28 s (14 atoms, 120 k-points, 5 steps) on 16 vCPUs (AMD EPYC), summing to 57 s.", "r²SCAN single point (7 atoms, 196 k-points, spin-polarised, light settings): 18 s on 4 vCPUs (AMD EPYC).", "r²SCAN single point with band energies (14 atoms, 256 k-points, bands at 200 k-points, spin-polarised): 65 s on 16 vCPUs (AMD EPYC).", "Together these used 82 vCPU-minutes."]}}